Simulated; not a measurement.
{"formula": "BaIn2O4", "space_group": "P2_1/c", "property": "point defect", "of": {"defect": "Ba vacancy", "site": ["Ba", "4e", 0.0799, 0.2438, 0.4384]}, "method": {"name": "r²SCAN supercell at one k-point, searched from several starting structures in PBEsol, corrected for its size, and set against HSE06's band edges", "program": "VASP 6.6.1, with our DFT code for the band edges and the permittivity, and pydefect 0.10.1 for the correction"}, "notes": ["An element's sites are numbered in the order in which the structure lists them.", "The remaining notes are on the crystal's structure and ground state.", "The gap of an oxide of Zn, Cd, In or tetravalent Sn in r²SCAN is often half the real one."], "caution": "Some of these results are doubtful; see the notes after them.", "structure": {"cell": {"a": 10.424, "b": 5.847, "c": 14.478, "beta": 110.06}, "sites": [["Ba", "4e", 0.0799, 0.2438, 0.4384], ["Ba", "4e", 0.2461, 0.7436, 0.3092], ["In", "4e", 0.0821, 0.2433, 0.1864], ["In", "4e", 0.2729, 0.7496, 0.5701], ["In", "4e", 0.3784, 0.2457, 0.6929], ["In", "4e", 0.4445, 0.2462, 0.4462], ["O", "4e", 0.0089, 0.0175, 0.2677], ["O", "4e", 0.0914, 0.6948, 0.4463], ["O", "4e", 0.1881, 0.0419, 0.6149], ["O", "4e", 0.2155, 0.5069, 0.6543], ["O", "4e", 0.2833, 0.2025, 0.8168], ["O", "4e", 0.367, 0.5755, 0.9803], ["O", "4e", 0.419, 0.0523, 0.065], ["O", "4e", 0.4614, 0.5958, 0.1917]], "relaxed_in": "r²SCAN", "starting_structure": "a calculated one from the Materials Project"}, "values": {"stable_charges": null, "transition_levels": null, "formation_energy_with_fermi_level_at_valence_band_top_eV": null, "formation_energy_with_fermi_level_in_mid_gap_eV": null}, "ground_state": {"method": "r²SCAN", "program": "our DFT code", "energy_above_hull_meV_per_atom": 20, "magnetic_order": "none"}, "notes_on_the_results": {"notes": ["Charges from +2 to −2 were calculated, in a supercell of 112 atoms whose images lie 11.7 Å apart. There, at one mean-value k-point, away from Γ, VASP relaxed 82 defect structures with PBEsol, and then, with r²SCAN, the best at each charge that the defect held. A relaxation stops, often at its first step in the second functional, once it is predicted to gain under 4 meV more in the first or 8 meV in the second, and that gain is counted. One that runs out of steps may have up to 50 meV left. The size correction (after Kumagai and Oba) uses a static permittivity of 16 to 33 by axis. Each of two sites of Ba had its own search through the charges. The numbers here are for the site Ba1, on which the defect costs least in PBEsol at a charge of −2.", "The band edges are HSE06's, by our DFT code, 2.7 eV apart. Aligned by the mean electrostatic potential, HSE06's valence-band top lies 0.72 eV below r²SCAN's, and its conduction-band bottom 0.16 eV above r²SCAN's, whose gap is 1.83 eV with the supercell's settings. Unless it is said below, a deep level stays put while those edges move, so its depth changes by that edge's shift.", "The defect's levels aren't settled, since at a charge of +2 and +1 a run didn't finish or didn't settle.", "The study goes on without counting those runs of the defect, so none of the numbers below is settled. That leaves no calculated state at a charge of +2 and +1, though one there may be stable. It may lie far lower, so any formation energy below may be far too high, and any charge beyond those that were calculated is a guess. As the Fermi level rises through the gap, the defect's charge goes from 0 to −1, then −2. (0/−1) isn't settled: at a charge of 0, a further hole may well be held like the one before it, but this method can't show by how much. (−1/−2) lies 1.08 eV above the valence-band top and 1.63 eV below the conduction-band bottom: its hole traps itself on a single O (one with 3 Ba and 2 In neighbours). That comes from the closed shell's own orbital, counted from the band edge, which avoids the self-interaction that spreads such a carrier. This level moves with that edge, so HSE06's shift is no part of its depth. It isn't known whether the defect can turn positive.", "At a charge of −2, its 7 nearest O (at first 2.64 to 3.21 Å away) move by 0.1 to 0.3 Å outwards. At a charge of −1 the defect has the trapped hole. 84% of its orbital is on one O. The O's 2 bonds to In, of 2.10 Å, lengthen by 0.13 Å, and its 3 bonds to Ba, of 2.77 to 2.90 Å, lengthen by between 0.09 and 0.29 Å. The O moves 0.23 Å relative to those neighbours.", "Formation energy, not settled: 3.04 eV with the Fermi level in mid-gap (4.62 eV or less at the valence-band top and 0.34 eV at the conduction-band bottom), under the conditions of growth that favour the defect most, with a chemical potential, counted from the element at 0 K, of −4.70 eV for Ba, in equilibrium with O₂ gas at 1000 K and 1 bar, solid In₂O₃ from the Materials Project and solid Ba₂In₂O₅ from the Materials Project. Under the conditions that favour it least, it costs 1.97 eV more.", "At a charge of −1 the defect can capture an electron from the conduction-band bottom, which frees 1.63 eV. Its luminescence isn't settled, since its levels aren't, so these numbers are only for information. The atoms then move, by 3.7 amu^½ Å in mass-weighted distance, and give 0.97 eV to phonons, so the emission peaks at 0.66 eV. Of that relaxation, 0.28 eV is the correction for the cell's size, mostly for the ions' polarisation beyond it. The motion and its forces are only those within the cell. By the forces that set off that motion, the phonons' mean energy is 39 meV, and so the Huang–Rhys factor is 25. That makes the band 0.46 eV wide at half its height in the cold, and 0.57 eV at 300 K. The two states' parabolas cross 0.11 eV up, which is the classical barrier to capture without light. Any error in HSE06's gap passes into these energies.", "At a charge of +2 at least one starting structure didn't settle, or rearranged the whole cell, and is left out. At a charge of 0 or above, the vacancy's holes can bond the anions around it in many ways. So further starting structures brought those anions together, or moved one towards the empty site. The most promising new structures, if any, were also relaxed in r²SCAN, and count where it finds them clearly lower. A still lower one isn't ruled out.", "The levels on the other site are only for information, and are from r²SCAN's energies, counted from HSE06's valence-band top. On Ba2 it costs 0.18 eV more in mid-gap, and has (+2/−1) at 0.62 eV; (−1/−2) at 0.92 eV.", "These further numbers aren't settled. By r²SCAN's own states, at 0, −1 and −2, without the trapped one, (0/−2) lies 0.51 eV above the valence-band top, and the metastable (0/−1) lies 0.79 eV above the valence-band top. A carrier in a wide orbital is counted from its band edge there, and moves with it from r²SCAN to HSE06. The energy of so spread a hole depends on the cell. At its one k-point, the perfect crystal's highest filled level lies 0.02 eV below the valence-band top.", "The remaining notes are on the crystal's structure and ground state.", "The crystal lies 20 meV per atom above another structure of this formula, one from OQMD in space group P2_1/m."], "on_the_method": {"known_error": "This sort of defect wasn't checked systematically, but donors' levels deeper than 0.1 eV were 0.4 eV from measured ones on average, and anion vacancies' 0.6 eV; formation energies were 0.5 eV off for Schottky and Frenkel pairs, nearly all in halides, and a like calculation of neutral oxygen vacancies was 0.8 eV off."}}, "run_times": {"this_property": ["Our DFT code, r²SCAN single point (56 atoms, 12 k-points): 59 s on 4 vCPUs (Intel Xeon Platinum 8124M).", "Our DFT code, HSE06 single point with band energies (56 atoms, 12 k-points, bands at 7 k-points): 13 min on 32 vCPUs (Intel Xeon).", "Our DFT code, r²SCAN single point with band energies (56 atoms, 30 k-points, bands at 4 k-points): 38 s on 4 vCPUs (Intel Xeon 6975P-C).", "Our DFT code, r²SCAN DFPT Γ-point phonons, permittivity and Born charges with their ground state (56 atoms, 18 k-points, further k-points of its own for the field's response): 10 min on 16 vCPUs (AMD EPYC).", "pydefect, finite-size charge corrections, 89 runs: 2 to 7 s each on 4 vCPUs, summing to 4.1 min.", "Its runs, timed or not, include those on the perfect crystal, and any on an element, but not those behind its hull of competing phases."]}}